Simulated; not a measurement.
{"formula": "Mg6NiO8", "space_group": "Fm-3m", "property": "band gap under pressure", "method": {"name": "r²SCAN+U (U = 2.4 eV on Ni), from cells of slightly less and more volume with the shape and atoms relaxed, at 0 K", "program": "dft", "known_error": "In our tests of r²SCAN on nine mostly stiff crystals without moments, the gap's dE/d ln V was on average 1.0 eV from the measured one and its dE/dP 7 meV per GPa, though a soft crystal's error per GPa can be many times that."}, "notes": ["The remaining notes are on the crystal's structure and ground state.", "In a compound of low-spin Fe, Co or Ni without moments, the gap in r²SCAN+U can be too wide as well as too narrow."], "caution": "Some of these results are doubtful; see the notes after them.", "structure": {"cell": {"a": 8.328}, "sites": [["Mg", "24d", 0, 0.25, 0.25], ["Ni", "4a", 0, 0, 0], ["O", "8c", 0.25, 0.25, 0.25], ["O", "24e", 0.2275, 0, 0]], "relaxed_in": "r²SCAN+U (U = 2.4 eV on Ni)", "starting_structure": "a calculated one from the Alexandria database"}, "values": {"gap_slope_with_pressure_meV_per_GPa": 1.0, "gap_slope_with_log_volume_eV": -0.16, "least_direct_gap_slope_with_log_volume_eV": -0.9, "hydrostatic_bulk_modulus_GPa": 155}, "ground_state": {"method": "r²SCAN+U", "program": "dft", "energy_above_hull_meV_per_atom": 0, "band_gap_eV": 2.05, "magnetic_order": "none"}, "notes_on_the_results": {"notes": ["With 2% less and more volume (steps of 0.02 in ln V), and the shape and atoms relaxed, the pressure changes by +3.24 and −2.97 GPa, which is a bulk modulus of 155 GPa.", "The r²SCAN+U gap changes by +4 meV when squeezed and by −3 meV when stretched, so dE/d ln V is −0.16 eV and dE/dP is 1.0 meV per GPa.", "The least direct gap changes by +18 meV when squeezed and by −18 meV when stretched, so its dE/d ln V is −0.90 eV and its dE/dP is 5.8 meV per GPa.", "A slope of under 1 eV in the volume is within the method's error, so even its sign is unsure."]}, "run_times": {"this_property": ["r²SCAN+U relaxation in a fixed cell, 3 runs (15 atoms, 7×7×7 k-mesh): from 5 s (2 steps) to 9 s (3 steps) on 16 vCPUs (AMD EPYC), summing to 20 s.", "r²SCAN+U single point with band energies, 3 runs (15 atoms, 7×7×7 k-mesh, bands at 24 k-points): 12 to 17 s each on 4 vCPUs, summing to 45 s.", "Together these used 8.3 vCPU-minutes."]}}